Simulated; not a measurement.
{"formula": "AgCrF4", "space_group": "Pmna", "property": "altermagnetism and spin splitting", "method": {"name": "r²SCAN+U (U = 1 eV on Cr)", "program": "dft", "known_error": "Its classing of a given order agreed with a second analysis for all 137 antiferromagnets in our tests, and r²SCAN overstated the largest splitting by 40% in the one metal that we set against photoemission (Yang et al., arXiv:2405.12575)."}, "notes": ["These values belong to the calculated collinear order, which may well not be the real one, and another order would have others.", "In the calculated order, spins are opposed in all of the Cr–Cr pairs at 3.66 Å and in none at 5.07 Å. The real crystal's pattern can be another.", "The remaining notes are on the crystal's structure and ground state.", "In our tests on five chlorides and bromides, the gap in r²SCAN with a U was up to 1.5 eV too narrow. We have tested no fluoride, whose gap may be several eV too narrow.", "r²SCAN+U can choose the wrong magnetic order, or give one to a crystal that really has none."], "caution": "Some of these results are doubtful; see the notes after them.", "structure": {"cell": {"a": 5.291, "b": 5.898, "c": 5.066}, "sites": [["Ag", "2a", 0, 0, 0], ["Cr", "2c", 0.5, 0.5, 0], ["F", "4g", 0.25, 0.3963, 0.25], ["F", "4h", 0, 0.2053, 0.638]], "relaxed_in": "r²SCAN+U (U = 1 eV on Cr)", "starting_structure": "a calculated one from the Open Quantum Materials Database"}, "values": {"is_altermagnet": true, "largest_spin_moment_within_a_sphere_μB": 2.37, "wave_type": "d", "mean_splitting_in_the_top_1_eV_of_filled_states_eV": 0.038, "mean_splitting_in_the_bottom_1_eV_of_empty_states_eV": 0.055, "largest_splitting_in_those_filled_states_eV": 0.256, "is_clearly_below_other_sorts_of_order": false, "best_other_order_less_best_altermagnet_meV_per_magnetic_atom": 0.0}, "ground_state": {"method": "r²SCAN+U", "program": "dft", "energy_above_hull_meV_per_atom": 31, "magnetic_order": "antiferromagnetic"}, "notes_on_the_results": {"notes": ["It is an altermagnet, of d-wave type. No translation or inversion takes one spin's atoms to the other's, but a twofold rotation does. So the two spins' bands are split, with a sign that changes across two surfaces through Γ. Of the orders that were searched, the best that isn't an altermagnet lies within 0.5 meV per Cr of it, which is too close to rank. That compares the best order of each sort on the structure and k-points of the search's rougher runs, and so leaves out what each gains by relaxing. An order that alternates from cell to cell is no altermagnet. For each of the 7 distinct ways to double the cell, the one that is most like this order was also run, with no atom moved from this order's own relaxed structure. The lowest of those, which alternates across the (010) planes, lies within 0.5 meV per Cr of it, which is too close to rank. The energy that is given for the best other order counts the lowest of the doubled cells too.", "The splittings leave out spin–orbit coupling, and are between each band and the same band of the other spin at its k-point. A mean splitting is over a mesh of 1,009 k-points that is skewed to keep off the planes where symmetry allows no splitting. The largest splitting found in the top 1 eV of the filled states is 0.26 eV, between −0.76 and −0.50 eV from the valence top, at a point near k = (0.5, 0.17, 0.29). Bands are paired in order of energy, which understates a splitting where they cross. Here k is in the reciprocal axes of the conventional cell."]}, "run_times": {"this_property": ["r²SCAN+U single point with band energies (12 atoms, 240 k-points, bands at 504 k-points, spin-polarised): 28 s on 16 vCPUs (AMD EPYC).", "r²SCAN+U single point (12 atoms, 128 k-points, spin-polarised): 16 s on 4 vCPUs (AMD EPYC).", "r²SCAN+U single point, 7 runs (24 atoms, spin-polarised): from 10 s (4×4×4 k-mesh) to 18 s (64 k-points) on 16 vCPUs, summing to 1.8 min.", "Together these used 37 vCPU-minutes."]}}